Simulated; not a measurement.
{"series": "On fluorinated monoclinic ZrO₂(-111), with 18.0 F per nm², one Zr atom takes one tfac after another", "what_changes": "their number", "about": "These values are gathered from the members' own records, and the series may have further members that aren't given here. A pair of members is compared in the methods that have both. The methods disagree on it if two put it in opposite orders, each by more than any stated margin, and it's otherwise too close to tell if one is within that margin. Signs are counted likewise. A percentage is null where the mean size is within the margin. Agreement between methods doesn't show that they're right.", "quantities": [{"quantity": "the energy to take up the last ligand from its acid, in eV", "methods_and_checks": ["A model of a step in thermal atomic layer etching. Materials and reagents are varied systematically, so this pair needn't be a known or workable etch. Each value is the energy of its equation's right side less the left, so a large positive one is a very unfavourable step. What isn't in square brackets is a gas. Each gas is the one written molecule, though some would condense or form dimers, as those of Al and Ga do strongly. Plane-wave PAW DFT, with no zero-point terms. Learned potentials proposed the structures, r²SCAN+rVV10 converged them, and any other method is a single point on those. RPBE has no dispersion term, so can put a state that dispersion binds, as it does a large adsorbed molecule, far too high. This sort missed our check against the temperatures at which chlorosilanes and TiCl₄ begin to etch fluoride powders, which tests only an order. Over 17 cases, the energy of an atom's whole removal from one flat face in r²SCAN+rVV10 put 28 of 38 like pairs (74%) in the measured order, where the mark was 75% and chance gives 50%. Those cases rest on seven slabs, and no other ligand or sort of surface was tested. With two or more ligands on the atom, one search alone can miss a far lower form. "], "members": [{"member": "1", "note": "[surface] + Htfac → [Zr with 1 tfac] + HF. It starts from a rebuilt surface, 0.85 eV below the prepared one in r²SCAN+rVV10, in which the Zr atom has already come out onto the surface, 6.4 Å from its site, and has 6 F as neighbours. An O and an F have also traded sites 8 Å from that atom, which gives 0.2 eV of that gain. With 1 tfac, 1 of the surface's own O has changed site. That state's energy includes this, on which the methods can differ much. tfac is trifluoroacetylacetonate. The whole face can rebuild to a lower form. Its own record lists a doubt.", "r²SCAN+rVV10": -0.8, "HSE06-D3(BJ)": -0.86, "rev-vdW-DF2": -0.49, "RPBE": 0.91, "ωB97M-V": -0.98}, {"member": "2", "note": "[Zr with 1 tfac] + Htfac → [Zr with 2 tfac] + HF. It starts from a rebuilt surface, 0.85 eV below the prepared one in r²SCAN+rVV10, in which the Zr atom has already come out onto the surface, 6.4 Å from its site, and has 6 F as neighbours. An O and an F have also traded sites 8 Å from that atom, which gives 0.2 eV of that gain. With 1 tfac, 1 of the surface's own O has changed site. That state's energy includes this, on which the methods can differ much. With 2 tfac, 1 of the surface's own O has changed site. That state's energy includes this, on which the methods can differ much. tfac is trifluoroacetylacetonate. The whole face can rebuild to a lower form. Its own record lists a doubt.", "r²SCAN+rVV10": -0.57, "HSE06-D3(BJ)": -0.59, "rev-vdW-DF2": -0.41, "RPBE": 0.42, "ωB97M-V": -0.67}, {"member": "3", "note": "[Zr with 2 tfac] + Htfac → [Zr with 3 tfac] + HF. It starts from a rebuilt surface, 0.85 eV below the prepared one in r²SCAN+rVV10, in which the Zr atom has already come out onto the surface, 6.4 Å from its site, and has 6 F as neighbours. An O and an F have also traded sites 8 Å from that atom, which gives 0.2 eV of that gain. With 2 tfac, 1 of the surface's own O has changed site. That state's energy includes this, on which the methods can differ much. With 3 tfac, 1 of the surface's own O has changed site. That state's energy includes this, on which the methods can differ much. With 3 tfac, the Zr atom has moved 6.6 Å from its place in the rebuilt surface. tfac is trifluoroacetylacetonate. The whole face can rebuild to a lower form. Its own record lists a doubt.", "r²SCAN+rVV10": 0.08, "HSE06-D3(BJ)": -0.02, "rev-vdW-DF2": 0.16, "RPBE": 0.97, "ωB97M-V": 0.0}, {"member": "4", "note": "[Zr with 3 tfac] + Htfac → [Zr with 4 tfac] + HF. It starts from a rebuilt surface, 0.85 eV below the prepared one in r²SCAN+rVV10, in which the Zr atom has already come out onto the surface, 6.4 Å from its site, and has 6 F as neighbours. An O and an F have also traded sites 8 Å from that atom, which gives 0.2 eV of that gain. With 3 tfac, 1 of the surface's own O has changed site. That state's energy includes this, on which the methods can differ much. With 3 tfac, the Zr atom has moved 6.6 Å from its place in the rebuilt surface. With 4 tfac, 1 of the surface's own O has changed site. That state's energy includes this, on which the methods can differ much. With 4 tfac, the Zr atom has moved 6.6 Å from its place in the rebuilt surface. With 4 tfac, a ligand is mainly bonded to a neighbouring Zr atom. tfac is trifluoroacetylacetonate. By a learned potential, the surface with 4 tfac on its Zr atom and 4 F fewer is metastable by about 0.5 eV. The whole face can rebuild to a lower form. Its own record lists a doubt.", "r²SCAN+rVV10": 0.39, "HSE06-D3(BJ)": 0.64, "rev-vdW-DF2": 0.58, "ωB97M-V": 0.31}]}, {"quantity": "the energy for the atom to leave with its ligands, in eV", "methods_and_checks": ["A model of a step in thermal atomic layer etching. Materials and reagents are varied systematically, so this pair needn't be a known or workable etch. Each value is the energy of its equation's right side less the left, so a large positive one is a very unfavourable step. What isn't in square brackets is a gas. Each gas is the one written molecule, though some would condense or form dimers, as those of Al and Ga do strongly. Plane-wave PAW DFT, with no zero-point terms. Learned potentials proposed the structures, r²SCAN+rVV10 converged them, and any other method is a single point on those. RPBE has no dispersion term, so can put a state that dispersion binds, as it does a large adsorbed molecule, far too high. This sort missed our check against the temperatures at which chlorosilanes and TiCl₄ begin to etch fluoride powders, which tests only an order. Over 17 cases, the energy of an atom's whole removal from one flat face in r²SCAN+rVV10 put 28 of 38 like pairs (74%) in the measured order, where the mark was 75% and chance gives 50%. Those cases rest on seven slabs, and no other ligand or sort of surface was tested. With two or more ligands on the atom, one search alone can miss a far lower form. "], "members": [{"member": "1", "note": "[Zr with 1 tfac] → [vacancy] + ZrF₃(tfac). It starts from a rebuilt surface, 0.85 eV below the prepared one in r²SCAN+rVV10, in which the Zr atom has already come out onto the surface, 6.4 Å from its site, and has 6 F as neighbours. An O and an F have also traded sites 8 Å from that atom, which gives 0.2 eV of that gain. With 1 tfac, 1 of the surface's own O has changed site. That state's energy includes this, on which the methods can differ much. The whole face can rebuild to a lower form. Its own record lists a doubt.", "r²SCAN+rVV10": 3.34, "HSE06-D3(BJ)": 3.2, "rev-vdW-DF2": 2.58, "RPBE": 0.19, "ωB97M-V": 3.49}, {"member": "2", "note": "[Zr with 2 tfac] → [vacancy] + ZrF₂(tfac)₂. It starts from a rebuilt surface, 0.85 eV below the prepared one in r²SCAN+rVV10, in which the Zr atom has already come out onto the surface, 6.4 Å from its site, and has 6 F as neighbours. An O and an F have also traded sites 8 Å from that atom, which gives 0.2 eV of that gain. With 2 tfac, 1 of the surface's own O has changed site. That state's energy includes this, on which the methods can differ much. The whole face can rebuild to a lower form. Its own record lists a doubt.", "r²SCAN+rVV10": 3.62, "HSE06-D3(BJ)": 3.55, "rev-vdW-DF2": 2.79, "RPBE": -0.01, "ωB97M-V": 3.78}, {"member": "3", "note": "[Zr with 3 tfac] → [vacancy] + ZrF(tfac)₃. It starts from a rebuilt surface, 0.85 eV below the prepared one in r²SCAN+rVV10, in which the Zr atom has already come out onto the surface, 6.4 Å from its site, and has 6 F as neighbours. An O and an F have also traded sites 8 Å from that atom, which gives 0.2 eV of that gain. With 3 tfac, 1 of the surface's own O has changed site. That state's energy includes this, on which the methods can differ much. With 3 tfac, the Zr atom has moved 6.6 Å from its place in the rebuilt surface. The whole face can rebuild to a lower form. Its own record lists a doubt.", "r²SCAN+rVV10": 3.62, "HSE06-D3(BJ)": 3.68, "rev-vdW-DF2": 2.82, "RPBE": -0.39, "ωB97M-V": 3.8}, {"member": "4", "note": "[Zr with 4 tfac] → [vacancy] + Zr(tfac)₄. It starts from a rebuilt surface, 0.85 eV below the prepared one in r²SCAN+rVV10, in which the Zr atom has already come out onto the surface, 6.4 Å from its site, and has 6 F as neighbours. An O and an F have also traded sites 8 Å from that atom, which gives 0.2 eV of that gain. With 4 tfac, 1 of the surface's own O has changed site. That state's energy includes this, on which the methods can differ much. With 4 tfac, the Zr atom has moved 6.6 Å from its place in the rebuilt surface. With 4 tfac, a ligand is mainly bonded to a neighbouring Zr atom. By a learned potential, the surface with 4 tfac on its Zr atom and 4 F fewer is metastable by about 0.5 eV. The whole face can rebuild to a lower form. Its own record lists a doubt.", "r²SCAN+rVV10": 3.29, "HSE06-D3(BJ)": 3.16, "rev-vdW-DF2": 2.39, "ωB97M-V": 3.43}]}, {"quantity": "the energy of the whole removal from this site, in eV", "methods_and_checks": ["A model of a step in thermal atomic layer etching. Materials and reagents are varied systematically, so this pair needn't be a known or workable etch. Each value is the energy of its equation's right side less the left, so a large positive one is a very unfavourable step. What isn't in square brackets is a gas. Each gas is the one written molecule, though some would condense or form dimers, as those of Al and Ga do strongly. Plane-wave PAW DFT, with no zero-point terms. Learned potentials proposed the structures, r²SCAN+rVV10 converged them, and any other method is a single point on those. RPBE has no dispersion term, so can put a state that dispersion binds, as it does a large adsorbed molecule, far too high. This sort missed our check against the temperatures at which chlorosilanes and TiCl₄ begin to etch fluoride powders, which tests only an order. Over 17 cases, the energy of an atom's whole removal from one flat face in r²SCAN+rVV10 put 28 of 38 like pairs (74%) in the measured order, where the mark was 75% and chance gives 50%. Those cases rest on seven slabs, and no other ligand or sort of surface was tested. With two or more ligands on the atom, one search alone can miss a far lower form. "], "members": [{"member": "1", "note": "[surface] + Htfac → [vacancy] + ZrF₃(tfac) + HF. It starts from a rebuilt surface, 0.85 eV below the prepared one in r²SCAN+rVV10, in which the Zr atom has already come out onto the surface, 6.4 Å from its site, and has 6 F as neighbours. An O and an F have also traded sites 8 Å from that atom, which gives 0.2 eV of that gain. The whole face can rebuild to a lower form. Its own record lists a doubt.", "r²SCAN+rVV10": 2.54, "HSE06-D3(BJ)": 2.34, "rev-vdW-DF2": 2.09, "RPBE": 1.1, "ωB97M-V": 2.51}, {"member": "2", "note": "[surface] + 2 Htfac → [vacancy] + ZrF₂(tfac)₂ + 2 HF. It starts from a rebuilt surface, 0.85 eV below the prepared one in r²SCAN+rVV10, in which the Zr atom has already come out onto the surface, 6.4 Å from its site, and has 6 F as neighbours. An O and an F have also traded sites 8 Å from that atom, which gives 0.2 eV of that gain. The whole face can rebuild to a lower form. Its own record lists a doubt.", "r²SCAN+rVV10": 2.24, "HSE06-D3(BJ)": 2.1, "rev-vdW-DF2": 1.89, "RPBE": 1.33, "ωB97M-V": 2.13}, {"member": "3", "note": "[surface] + 3 Htfac → [vacancy] + ZrF(tfac)₃ + 3 HF. It starts from a rebuilt surface, 0.85 eV below the prepared one in r²SCAN+rVV10, in which the Zr atom has already come out onto the surface, 6.4 Å from its site, and has 6 F as neighbours. An O and an F have also traded sites 8 Å from that atom, which gives 0.2 eV of that gain. The whole face can rebuild to a lower form. Its own record lists a doubt.", "r²SCAN+rVV10": 2.32, "HSE06-D3(BJ)": 2.22, "rev-vdW-DF2": 2.08, "RPBE": 1.92, "ωB97M-V": 2.14}, {"member": "4", "note": "[surface] + 4 Htfac → [vacancy] + Zr(tfac)₄ + 4 HF. It starts from a rebuilt surface, 0.85 eV below the prepared one in r²SCAN+rVV10, in which the Zr atom has already come out onto the surface, 6.4 Å from its site, and has 6 F as neighbours. An O and an F have also traded sites 8 Å from that atom, which gives 0.2 eV of that gain. The whole face can rebuild to a lower form. Its own record lists a doubt.", "r²SCAN+rVV10": 2.38, "HSE06-D3(BJ)": 2.33, "rev-vdW-DF2": 2.22, "RPBE": 2.63, "ωB97M-V": 2.09}], "agreement": {"margin": 0.03, "all methods but RPBE": {"on_each_member's_sign": {"agree": 4, "disagree": 0}, "on_each_pair's_order": {"agree": 1, "disagree": 3, "too_close_to_tell": 2}}, "all methods": {"on_each_member's_sign": {"agree": 4, "disagree": 0}, "on_each_pair's_order": {"agree": 0, "disagree": 5, "too_close_to_tell": 1}}, "HSE06-D3(BJ) against r²SCAN+rVV10": {"on_each_member's_sign": {"agree": 4, "disagree": 0}, "on_each_pair's_order": {"agree": 5, "disagree": 0, "too_close_to_tell": 1}, "mean_difference": -0.122, "mean_absolute_difference_as_percent_of_the_mean_size": 5.2, "mean_absolute_difference_in_changes_between_members_as_percent_of_their_mean_size": 51.0}, "rev-vdW-DF2 against r²SCAN+rVV10": {"on_each_member's_sign": {"agree": 4, "disagree": 0}, "on_each_pair's_order": {"agree": 4, "disagree": 1, "too_close_to_tell": 1}, "mean_difference": -0.3, "mean_absolute_difference_as_percent_of_the_mean_size": 12.7, "mean_absolute_difference_in_changes_between_members_as_percent_of_their_mean_size": 102.1}, "ωB97M-V against r²SCAN+rVV10": {"on_each_member's_sign": {"agree": 4, "disagree": 0}, "on_each_pair's_order": {"agree": 3, "disagree": 2, "too_close_to_tell": 1}, "mean_difference": -0.153, "mean_absolute_difference_as_percent_of_the_mean_size": 6.4, "mean_absolute_difference_in_changes_between_members_as_percent_of_their_mean_size": 88.5}, "RPBE against r²SCAN+rVV10": {"on_each_member's_sign": {"agree": 4, "disagree": 0}, "on_each_pair's_order": {"agree": 3, "disagree": 3}, "mean_difference": -0.625, "mean_absolute_difference_as_percent_of_the_mean_size": 31.6, "mean_absolute_difference_in_changes_between_members_as_percent_of_their_mean_size": 581.3}}}]}